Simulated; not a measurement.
{"formula": "GaAlF6", "space_group": "R-3", "property": "surface energy and band edges", "of": {"face": "(1 0 -1 4)", "termination": "2 F, with GaAlF2 at 1.01 Å beneath it as cut"}, "method": {"name": "r²SCAN on a slab, with HSE06 for the band edges that are marked so", "program": "dft", "known_error": "In our tests on ten faces, ionisation energies were on average 0.4 eV off in HSE06 and 0.8 in r²SCAN, and up to 1.1 and 1.7 too low (MgO), and seven faces' affinities 0.3 and 0.4 eV off on average, and up to 0.9 and 1.2; the surface energy is untested."}, "notes": ["The band edges are the crystal's own, and leave out the face's states in the gap.", "The cut breaks 5.8 Al–F (1.81 Å) and 5.8 Ga–F (1.89 Å) bonds per nm², for the two new faces together.", "The slab is bare and stoichiometric. A learned potential (PET-OMat) chose its cut and starting positions, from which r²SCAN relaxed it, with its middle held. A reconstruction may have been missed.", "The remaining notes are on the crystal's structure and ground state.", "The gap of a halide in r²SCAN is typically 25 to 35% too narrow, by our tests."], "caution": "Some of these results are doubtful; see the notes after them.", "values": {"surface_energy_J_per_m2": 1.04, "ionisation_energy_eV": 12.69, "electron_affinity_eV": 5.28, "ionisation_energy_hse06_eV": 13.91, "electron_affinity_hse06_eV": 4.98, "gap_at_face_eV": 5.39, "filled_surface_states_above_valence_top_eV": 2.02, "tensile_surface_stress_averaged_over_directions_N_per_m": -0.1, "outer_atoms_move_out_from_slab_middle_A": {"F": {"least": 0.32, "greatest": 0.44}}}, "structure": {"cell": {"a": 4.903, "c": 12.792}, "sites": [["Ga", "3a", 0, 0, 0], ["Al", "3b", 0, 0, 0.5], ["F", "18f", 0.0082, 0.3986, 0.2481]], "relaxed_in": "r²SCAN", "starting_structure": "a calculated one from the Alexandria database", "slab": {"atoms": 56, "thickness_A": 17.9, "surface_cell": {"a": 4.9, "b": 7.09, "gamma": 90.0}}}, "ground_state": {"method": "r²SCAN", "program": "dft", "energy_above_hull_meV_per_atom": 4, "magnetic_order": "none"}, "notes_on_the_results": {"notes": ["The gap is wider than any in our tests, so the band edges may be off by more than in those."]}, "run_times": {"this_property": ["The learned potential PET-OMat, first guess at the structure, which DFT may not use (8 atoms): 8 s on 4 vCPUs (AMD EPYC).", "The learned potential PET-OMat, screening and relaxations of candidate slabs, 4 runs (at most 128 atoms): from 39 s (1 face) to 10 min (13 faces) on 16 vCPUs (AMD EPYC), summing to 14 min.", "r²SCAN relaxation in a fixed cell, 8 runs (cell with vacuum): from 14 s (24 atoms, 16 k-points, 6 steps) to 35 s (64 atoms, 12 k-points, 6 steps) on 16 vCPUs (AMD EPYC), summing to 3.1 min.", "r²SCAN single point, 8 runs (cell with vacuum): from 9 s (24 atoms, 20 k-points) to 19 s (64 atoms, 12 k-points) on 16 vCPUs (AMD EPYC), summing to 1.8 min.", "r²SCAN single point, 7 runs: from 6 s (8 atoms, 150 k-points) to 28 s (40 atoms, 6 k-points, cell with vacuum) on 4 vCPUs, summing to 1.7 min.", "r²SCAN single point with band energies, 4 runs (cell with vacuum): from 26 s (40 atoms, 20 k-points, bands at 38 k-points) to 37 s (64 atoms, 12 k-points, bands at 29 k-points) on 16 vCPUs (AMD EPYC), summing to 2.2 min.", "r²SCAN single point with band energies, 2 runs (8 atoms, bands at 1 k-point): 3 s (4×4×4 k-mesh) and 3 s (98 k-points) on 4 vCPUs (AMD EPYC).", "HSE06 single point with band energies (8 atoms, 4×4×4 k-mesh, bands at 1 k-point): 9 s on 16 vCPUs (AMD EPYC).", "HSE06 single point, 4 runs (cell with vacuum): from 21 s (24 atoms, 9 k-points) to 45 s (40 atoms, 6 k-points) on 16 vCPUs (AMD EPYC), summing to 2.2 min.", "Together these used 6.4 vCPU-hours.", "These runs were for 4 cuts of its faces together."]}}